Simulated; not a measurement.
{"formula": "Nb2V3B6", "space_group": "Cmmm", "property": "electric field gradients and quadrupole couplings", "method": {"name": "r²SCAN", "program": "dft", "known_error": "In our tests on 74 crystals, 83 quadrupole couplings of various elements lay typically 10% from the measured ones, and within 25% four times in five, though small ones can be far off."}, "notes": ["The gradients are for atoms at rest. Vzz is the tensor's principal value of largest size. A coupling is the size of eQVzz/h, for the isotope's tabulated quadrupole moment Q (Stone, IAEA, INDC(NDS)-0833, 2021). A site's number counts its element's sites in the structure's order."], "caution": "Some of these results are doubtful; see the notes after them.", "values": {"sites": {"Nb": {"Vzz_1e21_V_per_m2": -1.44, "asymmetry": 0.49, "isotope": "93Nb", "quadrupole_coupling_size_MHz": 11.1, "highest_NQR_line_MHz": 1.82}, "V1": {"Vzz_1e21_V_per_m2": -3.2, "asymmetry": 0.5, "isotope": "51V", "quadrupole_coupling_size_MHz": 4.02, "highest_NQR_line_MHz": 0.84}, "V2": {"Vzz_1e21_V_per_m2": -0.29, "asymmetry": 0.76, "isotope": "51V", "quadrupole_coupling_size_MHz": 0.36, "highest_NQR_line_MHz": 0.072}, "B1": {"Vzz_1e21_V_per_m2": -0.4, "asymmetry": 0.04, "Vzz_axis": "along b (towards a neighbouring B)", "isotope": "11B", "quadrupole_coupling_size_MHz": 0.397, "highest_NQR_line_MHz": 0.198}, "B2": {"Vzz_1e21_V_per_m2": 0.12, "asymmetry": 0.67, "Vzz_axis": "along c", "isotope": "11B", "quadrupole_coupling_size_MHz": 0.121, "highest_NQR_line_MHz": 0.065}, "B3": {"Vzz_1e21_V_per_m2": -0.32, "asymmetry": 0.42, "Vzz_axis": "along c", "isotope": "11B", "quadrupole_coupling_size_MHz": 0.31, "highest_NQR_line_MHz": 0.159}}}, "structure": {"cell": {"a": 3.044, "b": 22.018, "c": 3.147}, "sites": [["Nb", "4i", 0, 0.3096, 0], ["V", "2c", 0.5, 0, 0.5], ["V", "4j", 0, 0.1104, 0.5], ["B", "4i", 0, 0.0392, 0], ["B", "4i", 0, 0.4194, 0], ["B", "4j", 0, 0.2275, 0.5]], "relaxed_in": "r²SCAN", "starting_structure": "a calculated one from the Open Quantum Materials Database"}, "ground_state": {"method": "r²SCAN", "program": "dft", "energy_above_hull_meV_per_atom": 61, "magnetic_order": "none"}, "notes_on_the_results": {"notes": ["By Löwdin's projections, B1's p orbital along the axis of Vzz holds 0.90 electrons, and the two across it 0.89 each on average; B2's p orbital along the axis of Vzz holds 0.93 electrons, and the two across it 0.89 each on average; B3's p orbital along the axis of Vzz holds 0.92 electrons, and the two across it 0.86 each on average. These counts move charge from anions to cations, so they compare only between sites with like neighbours, and to about 0.03 electron. In our tests an imbalance of under 0.2 electron followed the gradient poorly.", "At Nb, V1 and V2, a coarser mesh of k-points may change the gradient by up to a quarter, or by 0.04 × 10²¹ V/m² where it is small."]}, "run_times": {"this_property": ["r²SCAN single point with electric field gradients (11 atoms, 2,520 k-points): 17 s on 16 vCPUs (AMD EPYC).", "r²SCAN single point with electric field gradients (11 atoms, 960 k-points): 23 s on 4 vCPUs (AMD EPYC).", "r²SCAN single point (11 atoms, 960 k-points): 28 s on 4 vCPUs (AMD EPYC).", "Together these used 7.9 vCPU-minutes."]}}